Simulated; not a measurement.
{"guest": "W", "face": "IrSi(011)", "about": "W in place of Ir, from the face inwards. That bears on whether it gathers at the face of a growing film of IrSi, or is buried in it. The face was cut from the crystal with a = 5.56, b = 3.29, c = 6.27 Å, with Si outermost.", "method": "Plane-wave PAW DFT in VASP 6.6.1, with its usual datasets at 450 eV. rev-vdW-DF2 made the structures, from the proposals of the learned potential PET-MAD. RPBE, BEEF-vdW and r²SCAN+rVV10 are single points on those, with all lengths scaled to each one's own lattice. The face is an ideal one, in a small cell with no other defect, and energies are electronic unless they say otherwise. The slab is Ir32Si32, 10.3 Å thick with its lowest 20 atoms held, in a cell of 0.79 nm² by 24.1 Å. Its k-mesh is 3×3 for structures and 4×4 shifted for energies, which are extrapolated from a Gaussian smearing of 0.2 eV, and have a dipole correction. The slab's runs have no spin, and each state was tested for a magnet from one start in rev-vdW-DF2. Against rev-vdW-DF2's, lengths are +0.6% in RPBE, +0.3% in BEEF-vdW, -0.5% in r²SCAN+rVV10. The guest is counted from solid W, and the atom that it replaces from solid Ir, which needn't be in equilibrium with this compound.", "search": "One Ir atom was replaced in each of 3 of its planes. At each site, PET-MAD relaxed 32 starts up to 1.5 Å off the site, and DFT the lowest one or two that stayed within 2.4 Å of it and left the other atoms on theirs. Any structure in which whole planes of the film had slid was set aside, even if lower, since these values are for the unfaulted film. The guest may be lower between the atoms, on top of the face, or where a neighbour has filled the site, none of which is sought here, and nor is any barrier.", "known_errors": ["Our check against measurements, mostly quoted ones, had only lone atoms in pure metals, with no halogen and only two on a lattice site. It added the interstitials' zero-point energies. For the deepest H's energy against the enthalpy of solution in the bulk, in 14 cases (H), rev-vdW-DF2 was off by a mean 0.11 eV (24% of their mean size), and by 21% in the changes between them, which met our mark. The first figure is 42% in RPBE, 52% in BEEF-vdW and 23% in r²SCAN+rVV10. For the face's state against the deepest, beside the enthalpy of segregation, in 15 cases (C, S, Si and H), rev-vdW-DF2 was off by a mean 0.29 eV (23% of their mean size), and by 56% in the changes between them, which missed our mark. The first figure is 25% in RPBE, 25% in BEEF-vdW and 30% in r²SCAN+rVV10. Those on a lattice site were off by 0.70 eV (50%) and 0.75 eV (79%), against measurements that we had marked beforehand as weak.", "In random samples, the differences between a case's states and tops moved by a mean 0.01 eV (1% of their mean size) and at most 0.10 eV, in 174 cases, with two more k-points each way in rev-vdW-DF2. Lone atoms' formation energies then moved by a mean 0.01 eV (1% of their mean size) and at most 0.14 eV, in 171 cases. The Bader charges' grid wasn't tested.", "Our DFT code, a second code with its own datasets, differed on the energies between states and tops by a mean 0.02 eV (1% of their mean size) and at most 0.14 eV, in 122 cases, and in r²SCAN+rVV10 by a mean 0.02 eV (1% of their mean size) and at most 0.15 eV, in 122 cases. It didn't repeat the formation energies.", "On lattice sites, a larger slab moved those differences in rev-vdW-DF2 by a mean 0.11 eV (13% of their mean size) and at most 0.53 eV, in 18 cases, and the formation energies by a mean 0.09 eV (5% of their mean size) and at most 0.59 eV, in 20 cases.", "Between the atoms, a larger slab moved those differences in rev-vdW-DF2 by a mean 0.08 eV (4% of their mean size) and at most 0.37 eV, in 9 cases, and the formation energies by a mean 0.05 eV (4% of their mean size) and at most 0.20 eV, in 9 cases.", "With three times the starts, on the same potential, 1 of 119 states and 1 of 15 tops were new or over 0.05 eV lower."], "sites": [{"site_under_the_outermost_atoms_Å": 0.6, "the_guest_lies": "in the site", "formation_energy_eV": {"rev-vdW-DF2": 2.05, "RPBE": 2.15, "BEEF-vdW": 2.18, "r²SCAN+rVV10": 2.28, "range": "0.23 eV, 11% of their mean size", "signs": "agree"}, "energy_over_that_at_3.5_Å_eV": {"rev-vdW-DF2": 0.41, "RPBE": 0.47, "BEEF-vdW": 0.44, "r²SCAN+rVV10": 0.47, "range": "0.06 eV, 13% of their mean size", "signs": "agree"}, "in_rev-vdW-DF2": {"move_off_the_site_Å": 0.35, "height_over_the_clean_face's_outermost_atoms_Å": -0.27, "nearest_neighbours_Å": {"Si": [2.42, 2.53, 2.54, 2.59, 2.65], "Ir": [2.55, 2.89, 2.99]}, "bader_charge_e": 0.39, "largest_move_of_a_film_atom_Å": 0.36, "it_and_its_neighbours_Å": "W 0.00 0.00 -0.27; Si 0.91 -2.20 0.14; Si -0.37 -1.04 -2.55; Si 2.10 -0.66 -1.54; Ir 1.91 1.65 -0.61; Si -2.49 -0.60 0.09; Si -0.22 2.27 -1.63; Ir -1.36 -2.50 -0.79; Ir -2.43 1.67 -0.75"}}, {"site_under_the_outermost_atoms_Å": 0.8, "the_guest_lies": "in the site", "formation_energy_eV": {"rev-vdW-DF2": 1.87, "RPBE": 1.98, "BEEF-vdW": 2.05, "r²SCAN+rVV10": 2.09, "range": "0.22 eV, 11% of their mean size", "signs": "agree"}, "energy_over_that_at_3.5_Å_eV": {"rev-vdW-DF2": 0.23, "RPBE": 0.3, "BEEF-vdW": 0.32, "r²SCAN+rVV10": 0.28, "range": "0.09 eV, 32% of their mean size", "signs": "agree"}, "in_rev-vdW-DF2": {"move_off_the_site_Å": 0.24, "height_over_the_clean_face's_outermost_atoms_Å": -0.85, "nearest_neighbours_Å": {"Si": [2.49, 2.51, 2.56, 2.62, 2.68], "Ir": [2.63, 2.77, 2.81, 2.93]}, "bader_charge_e": 0.6, "largest_move_of_a_film_atom_Å": 0.4, "it_and_its_neighbours_Å": "W 0.00 0.00 -0.85; Si -2.23 0.55 0.11; Si -1.16 2.13 -1.47; Si 2.41 0.42 -1.61; Si 0.07 -2.40 0.20; Ir 1.20 2.33 -0.60; Si -1.36 -1.39 -2.70; Ir 1.00 -0.89 -3.27; Ir -2.11 -1.83 -0.50; Ir 2.30 -1.80 -0.57"}}, {"site_under_the_outermost_atoms_Å": 3.5, "the_guest_lies": "in the site", "formation_energy_eV": {"rev-vdW-DF2": 1.64, "RPBE": 1.68, "BEEF-vdW": 1.74, "r²SCAN+rVV10": 1.81, "range": "0.17 eV, 10% of their mean size", "signs": "agree"}, "in_rev-vdW-DF2": {"move_off_the_site_Å": 0.17, "height_over_the_clean_face's_outermost_atoms_Å": -3.35, "nearest_neighbours_Å": {"Si": [2.52, 2.55, 2.57, 2.61, 2.62, 2.66], "Ir": [2.67, 2.69, 2.88, 2.92]}, "bader_charge_e": 0.61, "largest_move_of_a_film_atom_Å": 0.26, "it_and_its_neighbours_Å": "W 0.00 0.00 -3.35; Si 2.39 -0.45 -2.68; Si 1.19 0.48 -5.55; Si 1.17 -1.98 -4.50; Si 0.06 2.50 -2.63; Si -2.30 -0.41 -4.54; Si -0.91 -1.60 -1.42; Ir -1.19 -2.37 -3.71; Ir -0.92 0.84 -0.96; Ir -2.19 1.86 -3.56; Ir 2.18 1.91 -3.67"}}], "run_times": ["rev-vdW-DF2 single points on a crystal at several volumes in VASP, 3 runs (1 to 8 atoms): 359 to 931 s each on 16 vCPUs (AMD EPYC).", "RPBE single points on a crystal at several volumes in VASP, 3 runs (1 to 8 atoms): 21 to 225 s each on 16 vCPUs (AMD EPYC).", "BEEF-vdW single points on a crystal at several volumes in VASP, 3 runs (1 to 8 atoms): 226 to 875 s each on 16 vCPUs (AMD EPYC, Intel Xeon).", "r²SCAN+rVV10 single points on a crystal at several volumes in VASP, 3 runs (1 to 8 atoms): 80 to 589 s each on 16 vCPUs (AMD EPYC).", "a search with the learned potential PET-MAD, 4 runs (64 atoms): 57 to 78 s each on 16 vCPUs (AMD EPYC).", "rev-vdW-DF2 relaxation of a slab in VASP, with the learned potential PET-MAD choosing the steps, 5 runs (64 atoms): 1,100 to 1,583 s each on 16 vCPUs (AMD EPYC).", "rev-vdW-DF2 single point on a slab in VASP, with Bader's charges by critic2, 4 runs (64 atoms): 333 to 682 s each on 16 vCPUs (AMD EPYC, Intel Xeon).", "RPBE, BEEF-vdW and r²SCAN+rVV10 single points on a slab in VASP, 4 runs (64 atoms): 1,729 to 2,525 s each on 16 vCPUs (AMD EPYC).", "rev-vdW-DF2 test for spin in VASP, 4 runs (64 atoms): 936 to 1,633 s each on 16 vCPUs (AMD EPYC, Intel Xeon)."]}